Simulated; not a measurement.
{"formula": "Sr2YGaTe5", "space_group": "Cmc2_1", "property": "surface energy and band edges", "of": {"face": "(0 1 0)", "termination": "half a plane of Te, with Te at 0.91 Å beneath it as cut"}, "method": {"name": "r²SCAN+rVV10 on a slab, with HSE06 for the band edges that are marked so", "program": "dft", "known_error": "In our tests on ten faces, ionisation energies were on average 0.4 eV off in HSE06 and 0.8 in r²SCAN, and up to 1.1 and 1.7 too low (MgO), and seven faces' affinities 0.3 and 0.4 eV off on average, and up to 0.9 and 1.2; the surface energy is untested."}, "notes": ["The band edges are the crystal's own, and leave out the face's states in the gap.", "The cut leaves half of one plane on each side, and a face that ends in a whole plane can have very different values.", "The cut breaks 10.0 Sr–Te (3.37 to 3.77 Å) bonds per nm², for the two new faces together.", "The slab is bare and stoichiometric. A learned potential (PET-OMat) chose its cut and starting positions, from which r²SCAN+rVV10 relaxed it, with its middle held. A reconstruction may have been missed.", "The remaining notes are on the crystal's structure and ground state.", "Without spin–orbit coupling, a narrow gap in r²SCAN+rVV10 of a compound of Sb, Te, Hg or Tl can be too wide as well as too narrow.", "With spin–orbit coupling a gap in r²SCAN+rVV10 is usually too narrow, so it needn't be nearer the real one than the gap without."], "values": {"surface_energy_J_per_m2": 0.46, "ionisation_energy_eV": 5.78, "electron_affinity_eV": 4.92, "ionisation_energy_hse06_eV": 5.98, "electron_affinity_hse06_eV": 4.74, "gap_at_face_eV": 0.14, "filled_surface_states_above_valence_top_eV": 0.73, "tensile_surface_stress_averaged_over_directions_N_per_m": -0.2, "outer_atoms_move_out_from_slab_middle_A": {"Te": -0.05}}, "structure": {"cell": {"a": 4.355, "b": 19.865, "c": 13.715}, "sites": [["Sr", "4a", 0, 0.1194, 0], ["Sr", "4a", 0, 0.1249, 0.3582], ["Y", "4a", 0, 0.2048, 0.6582], ["Ga", "4a", 0, 0.4404, 0.2521], ["Te", "4a", 0, 0.0438, 0.6399], ["Te", "4a", 0, 0.2937, 0.0055], ["Te", "4a", 0, 0.3134, 0.319], ["Te", "4a", 0, 0.3555, 0.6774], ["Te", "4a", 0, 0.4981, 0.9167]], "relaxed_in": "r²SCAN+rVV10", "starting_structure": "a calculated one from the Alexandria database", "slab": {"atoms": 54, "thickness_A": 29.8, "surface_cell": {"a": 4.35, "b": 13.72, "gamma": 90.0}}}, "ground_state": {"method": "r²SCAN+rVV10", "program": "dft", "energy_above_hull_meV_per_atom": 9, "magnetic_order": "none"}, "notes_on_the_results": {"notes": ["The values leave out spin–orbit coupling, which takes the crystal's gap from 0.86 to 0.62 eV, and can move both band edges.", "Another cut of this face gives 0.51 J/m²."]}, "run_times": {"this_property": ["The learned potential PET-OMat, first guess at the structure, which DFT may not use (18 atoms): 12 s on 4 vCPUs (AMD EPYC).", "The learned potential PET-OMat, screening and relaxations of candidate slabs, 4 runs (at most 128 atoms): from 56 s (1 face) to 8.2 min (15 faces) on 16 vCPUs (AMD EPYC), summing to 14 min.", "r²SCAN+rVV10 relaxation in a fixed cell, 8 runs (cell with vacuum): from 42 s (36 atoms, 12 k-points, 4 steps) to 17 min (144 atoms, 4 k-points, 8 steps) on 16 vCPUs, summing to 49 min.", "r²SCAN+rVV10 single point, 25 runs: from 16 s (36 atoms, 8 k-points, cell with vacuum) to 8.5 min (144 atoms, 6 k-points, cell with vacuum) on 16 vCPUs, summing to 57 min.", "r²SCAN+rVV10 single point (108 atoms, 28 k-points, cell with vacuum): 22 min on 32 vCPUs (Intel Xeon).", "r²SCAN+rVV10 single point with band energies, 5 runs: from 14 s (18 atoms, 60 k-points, bands at 1 k-point) to 18 min (144 atoms, 6 k-points, bands at 9 k-points, cell with vacuum) on 16 vCPUs, summing to 40 min.", "r²SCAN+rVV10 single point with band energies (18 atoms, 24 k-points, bands at 1 k-point): 29 s on 4 vCPUs (Intel Xeon).", "HSE06 single point with band energies (18 atoms, 24 k-points, bands at 2 k-points): 77 s on 32 vCPUs (Intel Xeon).", "HSE06 single point, 2 runs (36 atoms, 8 k-points, cell with vacuum): 2.6 to 3.1 min each on 16 vCPUs (AMD EPYC).", "Together these used 57 vCPU-hours.", "These runs were for 8 cuts of its faces together."]}}